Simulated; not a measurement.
{"formula": "NaLi2PuCl8", "space_group": "P-1", "property": "refractive index and optical absorption", "method": {"name": "r²SCAN+rVV10 by independent particles, moved to HSE06's gap, without excitons, local fields, phonons or spin–orbit coupling", "program": "dft", "known_error": "We have no test on magnets, and in our tests on 54 other crystals with direct gaps over 1.2 eV, it missed the refractive index measured below the gap by 3% on average."}, "notes": ["Spin–orbit coupling, which is left out, splits a partly filled f shell, and may change the gap and this spectrum markedly.", "The onsets share the error of HSE06's gap. We have no test on such magnets, and in our tests on four magnetic dioxides of actinides HSE06 missed the measured gap by 0.3 eV on average.", "Coordinates of k are in the reciprocal axes of the conventional cell.", "The remaining notes are on the crystal's structure and ground state.", "A partly filled 5f shell has several states in r²SCAN, and a calculation can end in one that is up to 0.1 eV per atom above the lowest, with another gap and another ranking of the magnetic orders.", "r²SCAN puts the filled 5f levels of plutonium too high and the empty ones too low, so the real gap may be much wider than r²SCAN's, as it was by 1.5 to 2 eV in our tests of three dioxides.", "r²SCAN+rVV10 can choose the wrong magnetic order, or give one to a crystal that really has none."], "caution": "Some of these results are doubtful; see the notes after them.", "structure": {"cell": {"a": 6.276, "b": 6.365, "c": 8.095, "alpha": 73.27, "beta": 90.9, "gamma": 78.65}, "sites": [["Na", "1a", 0, 0, 0], ["Li", "2i", 0.4583, 0.3536, 0.1634], ["Pu", "1b", 0, 0, 0.5], ["Cl", "2i", 0.1351, 0.2239, 0.669], ["Cl", "2i", 0.0978, 0.2581, 0.2179], ["Cl", "2i", 0.3714, 0.749, 0.5416], ["Cl", "2i", 0.3952, 0.737, 0.0699]], "relaxed_in": "r²SCAN+rVV10", "starting_structure": "a calculated one from the Alexandria database"}, "values": {"refractive_index_at_long_wavelengths": 1.98, "electronic_permittivity": 3.94, "refractive_index_at_589_nm": 1.82, "refractive_index_at_589_nm_by_polarisation": {"at 28° from b": 1.66, "at 32° from c": 1.85, "at 42° from a": 1.97}, "birefringence_at_long_wavelengths": 0.149, "birefringence_at_589_nm": 0.309, "abbe_number": null, "onset_of_direct_absorption_at_1_per_μm_eV": 1.45, "onset_above_band_gap_eV": 0.22, "onset_of_direct_absorption_at_10_per_μm_eV": 1.67, "direct_absorption_at_589_nm_per_μm": 11, "efficiency_of_an_ideal_solar_cell_0.5_μm_thick_by_direct_absorption_percent": 27.1}, "ground_state": {"method": "r²SCAN+rVV10", "program": "dft", "energy_above_hull_meV_per_atom": 93, "magnetic_order": "ferromagnetic", "kind_of_order_is_decided_in_this_method": false}, "notes_on_the_results": {"notes": ["Every transition is moved up by 0.84 eV, which makes the least direct gap 1.29 eV, as in HSE06. The band gap in HSE06 is 1.23 eV, and without phonons nothing is absorbed between the two.", "The transition across r²SCAN+rVV10's least direct gap, at the zone-boundary point k = (0, 0, 0.5), is forbidden or nearly so: its Kane energy 2|p|²/m is under 0.01 eV. No transition at that point up to 3.0 eV higher has a mean Kane energy of 1 eV.", "Some polarisation reaches 1 per μm at 1.42 eV, and at 1.56 eV all of them do, a spread of 0.13 eV. The first polarisation lies at 34° from b and the last at 45° from a, 89° apart.", "Up to 8 eV, the mean ε₂, smoothed by 0.1 eV, has 5 peaks, of which the lowest in energy and the most prominent are 2.1 at 1.7 eV, 1.6 at 2.8 eV, 3.9 at 5.0 eV and 2.3 at 6.2 eV.", "Light of 589 nm lies above the direct gap, so the index there is the real part of a complex one, which we haven't tested and which can change fast with the wavelength. The mean index doesn't rise from 656 nm to 486, where it is 2.06 and 2.03, so it has no Abbe number.", "Sunlight (AM1.5G) offers 38.5 mA/cm² above the band gap of 1.23 eV, of which a film 500 nm thick on a mirror, with no reflection at its front, absorbs 31.7 by direct transitions. With only the radiative loss of a perfect absorber with that gap, a film's efficiency would be 27.1%. That is as uncertain as the absorption near the edge.", "The shift exceeds the gap that it corrects, so the strength of the absorption near the edge is uncertain. Where that absorption is strong, the index is uncertain too, even at long wavelengths. In a magnet one shift for all transitions is crude, and those within an ion's own shell, which colour many such crystals, are missing. With Pu, spin–orbit coupling could lower the edge by anything from almost nothing to about 1.2 eV, and no value from this spectrum is corrected for that. If p, d or f levels of Pu form a band edge, spin–orbit coupling mixes them, which can brighten a weak or forbidden transition, though not one that parity forbids, and can shrink the spread between polarisations. r²SCAN+rVV10 misplaces the f levels of Pu, so the transitions from or to them are unreliable.", "The remaining notes are on the crystal's structure and ground state.", "The crystal's relaxation moved far from the starting structure.", "The ground state's moments on plutonium are the spins alone, without the orbital moments that spin–orbit coupling brings. The real moments on plutonium, and their order, may be quite different, or they may vanish.", "The magnetic order is undecided, since the lowest states are too close to rank with confidence."]}, "run_times": {"this_property": ["HSE06 single point with band energies (12 atoms, 24 k-points, bands at 6 k-points, spin-polarised): 19 min on 16 vCPUs (Intel Xeon).", "PBEsol+U single point, 2 runs (12 atoms, 12 k-points, spin-polarised): 25 to 28 s each on 4 vCPUs (Intel Xeon).", "PBEsol+U search for the lowest filling of the orbitals (12 atoms, 12 k-points, spin-polarised, light settings): 2.8 min on 4 vCPUs (Intel Xeon).", "HSE06 single point (12 atoms, 24 k-points, spin-polarised): 20 min on 16 vCPUs (Intel Xeon).", "r²SCAN+rVV10 single point with independent-particle optics, 2 runs (12 atoms, 144 k-points, spin-polarised): 7.7 min (1 k-point for the optics, 28 empty bands) and 13 min (68 empty bands, k·p interpolation between the k-points) on 16 vCPUs (Intel Xeon).", "Together these used 16 vCPU-hours."]}}